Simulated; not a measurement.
{"formula": "FeS2", "space_group": "Pnnm", "property": "point defect", "of": {"defect": "S vacancy"}, "method": {"name": "HSE06 supercell at one k-point, with the atoms held where r²SCAN left them after a search in PBEsol, and corrected for its size, with a higher spin's energy counted from its closed shell's by a second code", "program": "VASP 6.6.1, with our DFT code for the band gap and the permittivities, our DFT code for the step to the valence-band top, our DFT code for the energy of a higher spin against its closed shell, and pydefect 0.10.1 for the correction", "known_error": "Seven anion vacancies' levels were 0.5 eV from measured ones on average. Any check of this hybrid's levels against measurement, here or in the notes, used r²SCAN's step from the supercell's highest filled level to the valence-band top. None was repeated with the hybrid's own step, which is used here. That step is calculated in our DFT code, and is taken to be the same in VASP. None of those checks against measurement had a state whose energy was counted from its closed shell's by a second code, as one is here."}, "notes": ["Charges from +2 to −4 were calculated, in a supercell of 60 atoms whose images lie 9.7 Å apart. There, at one mean-value k-point, away from Γ, VASP relaxed 24 defect structures with PBEsol, and then, with r²SCAN, the best at each charge that the defect held. A relaxation stops, often at its first step in the second functional, once it is predicted to gain under 4 meV more in the first or 8 meV in the second, and that gain is counted. One that runs out of steps may have up to 50 meV left. The size correction (after Kumagai and Oba) uses a static permittivity of 16 to 20 by axis.", "This method has missed carriers that trap themselves on low-spin Co in its oxides, so it may miss one on Fe here, and a level near a band edge may in truth be deeper.", "HSE06 may make the gap of a non-magnetic compound of Fe far too wide, as it does pyrite's by over 1 eV, so levels may lie nearer one edge or both than is given.", "The remaining notes are on the crystal's structure and ground state.", "The gap in r²SCAN is typically 20 to 30% too narrow, by our tests."], "caution": "Some of these results are doubtful; see the notes after them.", "values": {"host_band_gap_eV": 2.24, "stable_charges": [2, 1, 0, -1, -2], "transition_levels": [{"charges": "+2/+1", "above_valence_band_eV": 0.61, "below_conduction_band_eV": 1.62}, {"charges": "+1/0", "above_valence_band_eV": 0.95, "below_conduction_band_eV": 1.28}, {"charges": "0/-1", "above_valence_band_eV": 1.48, "below_conduction_band_eV": 0.76}, {"charges": "-1/-2", "above_valence_band_eV": 1.81, "below_conduction_band_eV": 0.43}]}, "structure": {"cell": {"a": 4.431, "b": 5.401, "c": 3.379}, "sites": [["Fe", "2a", 0, 0, 0], ["S", "4g", 0.201, 0.3778, 0]], "relaxed_in": "r²SCAN", "starting_structure": "a measured one from the Crystallography Open Database"}, "ground_state": {"method": "r²SCAN", "program": "our DFT code", "energy_above_hull_meV_per_atom": 0, "magnetic_order": "none"}, "notes_on_the_results": {"notes": ["VASP then ran HSE06 on seven of the defect's structures and on the perfect cell, with the atoms held. Those are the states that were stable in r²SCAN or might become so, and the hybrid hasn't tested any other charge. The valence-band top is the perfect cell's highest level, moved by HSE06's own step from its k-point to the true top, and the gap of 2.2 eV is HSE06's by our DFT code. The step from the perfect cell's highest filled level to the valence-band top is 0.39 eV, by two HSE06 runs in our DFT code on r²SCAN's structures: the perfect supercell at its one k-point, and the crystal's own cell on a k-mesh. Having only one k-point shifts that level, usually downwards through the exact exchange, and counting the step from it cancels that error.", "As the Fermi level rises through the gap, the defect's charge goes from +2 to +1, then 0, then −1, then −2. (+2/+1) lies 0.61 eV above the valence-band top and 1.62 eV below the conduction-band bottom. (+1/0) lies 0.95 eV above the valence-band top and 1.28 eV below the conduction-band bottom. (0/−1) lies 1.48 eV above the valence-band top and 0.76 eV below the conduction-band bottom. (−1/−2) lies 1.81 eV above the valence-band top and 0.43 eV below the conduction-band bottom.", "At a charge of 0, its nearest S (at first 2.22 Å away) moves about 0.25 Å inwards, and its 3 nearest Fe (at first 2.24 Å away) move about 0.05 Å outwards. At a charge of −1, with one unpaired electron and 73% of the atoms' spin on one Fe, its nearest S (at first 2.22 Å away) moves about 0.2 Å inwards, and its 3 nearest Fe (at first 2.24 Å away) move about 0.05 Å outwards. At a charge of +1, with one unpaired electron and 67% of the atoms' spin on one Fe, its nearest S (at first 2.22 Å away) moves about 0.25 Å inwards, and its 3 nearest Fe (at first 2.24 Å away) move about 0.05 Å outwards. At a charge of −2, with two unpaired electrons and 78% of the atoms' spin on two Fe, its nearest S (at first 2.22 Å away) moves about 0.2 Å inwards, and its 3 nearest Fe (at first 2.24 Å away) move about 0.05 Å outwards. At a charge of +2, with two unpaired electrons and 76% of the atoms' spin on two Fe, its nearest S (at first 2.22 Å away) moves about 0.25 Å inwards, and its 3 nearest Fe (at first 2.24 Å away) move about 0.05 Å outwards.", "Where a closed shell's last filled and first empty orbitals lay close in energy and were at least partly localised, our DFT code relaxed it in r²SCAN both without spin and as a triplet. For the charge of +2, where they lay 0.29 eV apart, the triplet was then relaxed in VASP too, and there it lies 1.61 eV lower than the closed shell once the spread carriers have moved with the band edges (0.29 eV lower before), and so takes its place. Our DFT code then ran HSE06 on both spins, each held at its own structure in r²SCAN. The higher spin's energy is VASP's for the closed shell plus our DFT code's difference, and its atoms' spins are our DFT code's, by Hirshfeld's partition. In HSE06 the triplet at +2 is 1.53 eV lower than the closed shell, and takes its place. No state with opposed spins and no net moment was sought.", "At a charge of +2, HSE06 leaves a force of 0.9 eV/Å, net of any in the perfect cell, on an atom, so that state might gain up to some tenths of an eV by relaxing.", "Each charge's spin was chosen at a k-point that splits degenerate levels, and in PBEsol unless another came close there or a triplet was run as above, so a higher one may be the true one.", "In r²SCAN another spin lay about as low at a charge of −1 and −2. The hybrid wasn't run with that spin, so such a charge may be more stable than it seems here."]}, "run_times": {"this_property": ["Our DFT code, r²SCAN single point (6 atoms, 120 k-points): 3 s on 4 vCPUs (Intel Xeon 6975P-C).", "Our DFT code, HSE06 single point with band energies (6 atoms, 250 k-points, bands at 10 k-points): 1.9 min on 16 vCPUs (Intel Xeon).", "Our DFT code, r²SCAN single point with band energies (6 atoms, 324 k-points, bands at 4 k-points): 12 s on 4 vCPUs (AMD EPYC 7R43).", "Our DFT code, r²SCAN DFPT Γ-point phonons, permittivity and Born charges with their ground state (6 atoms, 200 k-points, further k-points of its own for the field's response): 47 s on 4 vCPUs (Intel Xeon Platinum 8275CL).", "pydefect, finite-size charge corrections, 38 runs: 2 to 4 s each on 4 vCPUs, summing to 91 s.", "Our DFT code, r²SCAN relaxation of a supercell's atoms, to compare its spins, 2 runs (59 atoms, 1 k-point): 54 s (3 steps) and 5.8 min (spin-polarised, 5 steps) on 4 vCPUs (Intel Xeon).", "Our DFT code, HSE06 single point of a supercell, to compare its spins, 2 runs (59 atoms, 1 k-point): 2.0 min and 3.6 min (spin-polarised) on 4 vCPUs (Intel Xeon).", "Our DFT code, HSE06 single point of the perfect supercell for the step to the valence-band top (60 atoms, 1 k-point): 30 s on 16 vCPUs (Intel Xeon).", "Our DFT code, HSE06 single point with band edges for the step to the valence-band top (6 atoms, 240 k-points): 13 s on 16 vCPUs (Intel Xeon).", "Its runs, timed or not, include those on the perfect crystal, and the semilocal search for the defect's structures."]}}